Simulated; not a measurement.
{"material": "amorphous Si₇₃C₁₁H₁₁O₅ at 2.249 g/cm³", "family": "covalent amorphous films", "design": {"base": "Si", "second": "O", "second_percent": 5, "third": "H", "third_percent": 11, "fourth": "C", "fourth_percent": 11, "packing": 96}, "nominal_atomic_percent": {"C": 11.0, "H": 11.0, "O": 5.0, "Si": 73.0}, "method": "One cell of this glass, which learned potentials quenched from the melt and DFT then relaxed. One cell's values scatter about the glass's. Springs hindered gas molecules from forming while it was hot, and O from bonding to C or H. The density is an input. So fast a quench leaves far more dangling bonds than a real film has, and the composition may really crystallise or unmix. VASP then calculated the cells in r²SCAN+rVV10 at one k-point, without spin. A cell counts as relaxed if no force is over 0.15 eV/Å. A learned potential proposes how the ions follow a strain or a field, and directions in which it slides are pinned. That can leave one cell's modulus a fifth too high. The moduli are Voigt's averages, an upper bound. Neighbours are counted within 0.4 Å of the sum of their covalent radii but not across four-membered rings, and their means are over the atoms other than hydrogen. The mean bond length averages each kind of bond's median, and leaves out bonds to hydrogen. The formation energy is from the elements' crystals and molecules, whose runs had their own cutoff and k-meshes, with no correction. The electrons' responses are plain r²SCAN's. The spectrum is of independent electrons on a finer mesh, with the empty bands raised by HSE06's shift. The index is at 633 nm, from ε∞ in a finite field, with that spectrum's dispersion. A defect's absorption can pull a cell's index below √ε∞.", "check_against_measurements": {"summary": "Against measurements on deposited films, at their measured densities, this method's mean error, and its root-mean-square error in a change, were: Young's modulus 15% high and 31% (9 cases, and 4 with no value); index 31% high and 76% (10 cases, and 7 with no value); dielectric constant κ 4% low and 23% (13 cases, and 1 with no value). Over amorphous materials of all sorts, they were 1% high and 2% for 50 bond lengths, and 1% high and 13% for 53 coordination numbers. The index did no better than predicting no change. No formation energy or thermal conductivity was compared.", "properties": {"Young's modulus": {"bar": "missed, with an error in a change of 31%, against a bar of 22% and 143% for predicting no change", "least_change_taken_as_resolved": "37%"}, "dielectric constant κ": {"bar": "missed, with an error in a change of 23%, against a bar of 15% and 40% for predicting no change", "least_change_taken_as_resolved": "27%"}, "mean bond length": {"bar": "missed, with an error in a change of 2.7% among films, against a bar of 2% and 22% for predicting no change", "least_change_taken_as_resolved": "4%"}, "mean coordination number": {"bar": "missed, with an error in a change of 13% (15% among films), against a bar of 10% and 69% for predicting no change", "least_change_taken_as_resolved": "17%"}}, "failed": {"refractive index": "an error in a change of 76%, against a bar of 3.5% and 18% for predicting no change"}}, "atoms_in_the_cell": {"C": 12, "H": 12, "O": 6, "Si": 80}, "density_g_per_cm3": 2.249, "youngs_modulus_gpa": 111.031, "mean_coordination": 3.837, "mean_bond_length_angstrom": 2.227, "formation_energy_ev_per_atom": 0.018, "pressure_gpa": -0.284, "bulk_modulus_gpa": 70.425, "shear_modulus_gpa": 44.87, "failures": [], "structure_from_the_learned_potential": {"cubic_cell_side_angstrom": 12.265, "positions_angstrom": {"C": [[10.866, 2.378, 1.058], [10.986, 3.397, 7.074], [9.424, 11.796, 0.414], [1.189, 12.179, 0.154], [1.679, 8.043, 10.782], [10.686, 2.279, 10.261], [1.273, 10.7, 0.368], [11.856, 3.16, 6.045], [11.374, 10.073, 10.905], [0.085, 0.502, 11.938], [10.513, 0.755, 9.93], [8.16, 2.38, 12.152]], "H": [[0.237, 6.066, 6.172], [9.54, 0.6, 9.451], [11.731, 8.079, 0.492], [0.293, 10.418, 0.78], [11.562, 2.038, 1.822], [1.113, 7.579, 9.962], [2.086, 0.495, 0.366], [0.062, 11.7, 2.798], [9.769, 4.468, 11.327], [10.989, 9.873, 9.905], [10.563, 3.397, 1.319], [0.698, 3.281, 11.705]], "O": [[9.663, 6.175, 0.425], [10.26, 2.32, 3.891], [10.394, 6.833, 9.876], [11.681, 8.589, 8.174], [0.639, 2.654, 3.429], [11.29, 4.667, 3.596]], "Si": [[4.617, 9.878, 0.962], [8.543, 8.806, 3.186], [7.074, 2.332, 4.223], [2.691, 4.731, 0.609], [7.233, 6.963, 10.814], [9.542, 6.805, 6.622], [7.934, 4.14, 8.842], [4.249, 6.115, 8.834], [10.146, 7.494, 4.375], [1.523, 7.838, 2.112], [4.924, 11.223, 6.689], [1.7, 6.822, 0.009], [3.289, 12.166, 8.165], [10.265, 7.833, 8.551], [0.838, 4.822, 9.231], [2.475, 10.95, 3.866], [1.289, 11.154, 8.884], [3.325, 6.906, 3.244], [6.231, 11.138, 3.952], [12.147, 8.542, 3.712], [6.966, 1.178, 11.33], [6.106, 11.494, 1.702], [11.739, 2.952, 8.778], [9.045, 1.282, 3.47], [6.647, 6.075, 4.868], [4.648, 1.412, 11.635], [6.596, 2.495, 8.022], [9.387, 4.399, 6.978], [9.775, 10.265, 1.554], [8.443, 9.382, 9.067], [9.496, 7.07, 11.293], [8.523, 11.384, 8.075], [7.045, 9.347, 10.94], [4.702, 11.993, 9.963], [1.293, 5.377, 6.988], [5.699, 3.11, 2.45], [1.283, 9.396, 5.341], [3.699, 4.495, 3.156], [3.099, 2.255, 7.706], [3.56, 7.791, 10.448], [11.566, 3.187, 4.202], [11.866, 2.278, 11.764], [11.887, 0.581, 8.569], [1.471, 3.135, 6.253], [8.059, 10.246, 4.928], [9.855, 11.689, 4.721], [9.306, 1.336, 1.063], [10.615, 8.893, 12.157], [4.777, 9.802, 10.853], [5.028, 7.786, 1.904], [5.936, 5.113, 11.666], [3.422, 6.268, 6.705], [6.991, 9.779, 6.983], [11.315, 10.678, 3.205], [5.355, 0.803, 5.108], [3.055, 4.065, 9.257], [10.63, 11.674, 6.935], [4.08, 3.643, 11.239], [7.251, 7.361, 6.77], [10.842, 11.831, 11.363], [9.166, 3.248, 10.766], [2.183, 2.852, 4.04], [1.005, 9.855, 10.922], [7.258, 3.809, 0.813], [8.628, 5.552, 1.578], [4.384, 10.003, 4.788], [6.832, 0.504, 9.087], [3.242, 8.049, 5.294], [2.411, 9.994, 1.679], [7.086, 7.049, 2.688], [3.394, 0.868, 3.662], [9.778, 5.343, 3.579], [4.688, 4.84, 5.336], [4.719, 1.099, 1.688], [8.176, 4.299, 4.989], [4.248, 6.551, 0.133], [7.653, 11.35, 12.207], [6.623, 6.174, 8.717], [4.999, 2.779, 6.444], [0.005, 9.915, 7.327]]}}, "structure_relaxed_by_dft": {"cubic_cell_side_angstrom": 12.265, "positions_angstrom": {"C": [[10.874, 2.376, 1.066], [10.975, 3.367, 7.074], [9.434, 11.782, 0.454], [1.209, 12.163, 0.122], [1.673, 8.046, 10.746], [10.704, 2.282, 10.268], [1.264, 10.689, 0.364], [11.856, 3.157, 6.027], [11.356, 10.072, 10.9], [0.086, 0.499, 11.96], [10.506, 0.749, 9.95], [8.16, 2.381, 12.16]], "H": [[0.255, 6.084, 6.135], [9.527, 0.595, 9.475], [11.71, 8.053, 0.469], [0.285, 10.413, 0.793], [11.575, 2.037, 1.83], [1.136, 7.597, 9.895], [2.137, 0.461, 0.268], [0.099, 11.663, 2.784], [9.822, 4.467, 11.37], [10.951, 9.887, 9.901], [10.562, 3.398, 1.324], [0.708, 3.275, 11.714]], "O": [[9.635, 6.173, 0.431], [10.251, 2.341, 3.898], [10.394, 6.863, 9.902], [11.688, 8.589, 8.183], [0.618, 2.633, 3.388], [11.307, 4.672, 3.548]], "Si": [[4.607, 9.872, 0.973], [8.566, 8.789, 3.222], [7.04, 2.358, 4.185], [2.736, 4.711, 0.518], [7.223, 6.978, 10.792], [9.563, 6.795, 6.631], [7.965, 4.134, 8.858], [4.244, 6.091, 8.834], [10.171, 7.475, 4.394], [1.534, 7.792, 2.052], [4.896, 11.226, 6.684], [1.658, 6.729, 12.175], [3.28, 12.181, 8.162], [10.266, 7.835, 8.557], [0.781, 4.884, 9.246], [2.505, 10.935, 3.865], [1.286, 11.162, 8.888], [3.31, 6.884, 3.253], [6.242, 11.157, 3.957], [12.176, 8.495, 3.686], [6.993, 1.145, 11.322], [6.106, 11.501, 1.702], [11.736, 2.962, 8.768], [9.051, 1.297, 3.478], [6.643, 6.078, 4.879], [4.681, 1.414, 11.634], [6.269, 2.65, 8.467], [9.393, 4.386, 6.985], [9.784, 10.242, 1.582], [8.454, 9.426, 9.059], [9.476, 7.072, 11.305], [8.539, 11.428, 8.037], [7.035, 9.355, 10.946], [4.725, 12.012, 9.952], [1.263, 5.353, 6.976], [5.658, 3.145, 2.431], [1.287, 9.398, 5.327], [3.693, 4.482, 3.214], [3.07, 2.261, 7.637], [3.568, 7.792, 10.435], [11.574, 3.203, 4.201], [11.873, 2.273, 11.777], [11.883, 0.592, 8.584], [1.468, 3.13, 6.208], [8.08, 10.265, 4.934], [9.898, 11.687, 4.702], [9.311, 1.34, 1.083], [10.605, 8.895, 12.156], [4.766, 9.814, 10.852], [5.029, 7.798, 1.948], [5.934, 5.129, 11.651], [3.4, 6.265, 6.715], [6.983, 9.798, 6.986], [11.354, 10.645, 3.2], [5.359, 0.806, 5.137], [2.973, 4.053, 9.205], [10.649, 11.674, 6.921], [4.175, 3.62, 11.083], [7.262, 7.371, 6.768], [10.834, 11.827, 11.391], [9.191, 3.273, 10.779], [2.165, 2.812, 4.005], [0.992, 9.845, 10.91], [7.24, 3.805, 0.817], [8.61, 5.54, 1.595], [4.407, 9.974, 4.791], [6.843, 0.546, 9.072], [3.249, 8.047, 5.302], [2.403, 9.973, 1.685], [7.088, 7.053, 2.706], [3.405, 0.85, 3.672], [9.792, 5.331, 3.567], [4.693, 4.842, 5.373], [4.716, 1.112, 1.689], [8.183, 4.304, 4.99], [4.259, 6.578, 0.145], [7.66, 11.336, 12.224], [6.626, 6.163, 8.706], [5.07, 2.841, 6.549], [0.012, 9.905, 7.326]]}}, "run_times": ["melt and quenches on learned NEPs in LAMMPS, and an anneal on PET-MAD-S 1.6, 6 runs (108 to 110 atoms): 5,171 to 7,613 s each on 4 vCPUs (AMD EPYC).", "r²SCAN+rVV10 relaxation in VASP, 6 runs (108 to 110 atoms): 399 to 1,557 s each on 16 vCPUs (AMD EPYC, Intel Xeon).", "a step, with no result, 4 runs: 63 to 5,773 s each on 16 vCPUs (AMD EPYC, Intel Xeon).", "r²SCAN+rVV10 elastic constants in VASP, 6 runs (108 to 110 atoms): 1,373 to 1,902 s each on 16 vCPUs (AMD EPYC, Intel Xeon).", "HSE06 levels in VASP, 4 runs (108 to 110 atoms): 113 to 218 s each on 16 vCPUs (AMD EPYC, Intel Xeon).", "r²SCAN optical spectrum in VASP, 4 runs (108 to 110 atoms): 506 to 1,278 s each on 16 vCPUs (AMD EPYC, Intel Xeon)."]}